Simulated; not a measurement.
{"step": "Al(N(CH3)2)F2* → AlF2* + N(CH3)2*", "face": "CoAl(110)", "about": "Part of a network of reactions for the thermal atomic layer deposition of CoAl on itself. The slab was cut from the crystal at rev-vdW-DF2's lattice (a = 2.839 Å), and is 6.2 Å thick, with its lowest 50% of atoms held and Al and Co outermost. It's the face that NiAl and RhAl have lowest in rev-vdW-DF2, and its surface energy is 5% above that of CoAl's own lowest, (210), at the middle of the film's range of chemical potentials. In rev-vdW-DF2's tests of this slab with Cl, CO and an adatom, a finer k-mesh than the energies' moved an energy of adsorption by up to 0.02 eV (0.8%), a wider cell (where the site was the same) by 0.006 eV (0.3%), and more held layers by 0.04 eV (1.9%), where the percentages are of those energies' mean size. The clean slab has no moment in rev-vdW-DF2, but r²SCAN+rVV10 has a magnetic state that is 41 meV an atom lower, which isn't used.", "method": "Plane-wave PAW DFT in our DFT code. rev-vdW-DF2 made the structures and vibrations, from starts that learned potentials proposed, and r²SCAN+rVV10, optB88-vdW and RPBE are single points on those structures. optB88-vdW is close kin to rev-vdW-DF2, so their agreement shows little, and RPBE has no dispersion, so it binds large fragments too weakly. A star marks what is adsorbed. Each fragment is alone in its cell on a clean face, where a film that grows is crowded and rough. Energies are electronic, with no zero-point energy unless they say so. The slab is Al32Co32, with its lowest 32 atoms held, in a cell of 0.91 nm² by 22.5 Å, with a dipole correction. Its k-mesh is 2×2 shifted for structures and 3×3 shifted for energies, which are extrapolated from a Gaussian smearing of 0.2 eV. Each energy had a search for lower electronic states. rev-vdW-DF2's also tested for a magnet, and the other methods have spin only where it found one. Wavenumbers are with the slab held still, so by the reduced mass the stretch of a bond to one of its atoms is too low, by up to about half where that atom is much the lighter. Reactants and products are each at their lowest found, and apart, from runs that aren't among those timed here. Free molecules and solids were relaxed in rev-vdW-DF2 too, in cells and meshes of their own, and each method has one cutoff for them and the slab. Atoms count as bonded within 1.22 times the sum of their covalent radii plus 0.1 Å, and hollows of different stacking aren't told apart.", "search": "The learned potential PET-MAD began 18 scans and 40 guesses with the bonds half made, and refined the lowest, which it also tried at 24 other places. Another learned potential climbed from 32 copies of the lowest tops. DFT tried 4 of the lowest paths, and a lower one may exist. Moves between sites and conformers are taken to be faster than the step. One calculator jumped between all these structures, which is the likely cause of any warning on its trajectory's energy.", "known_errors": ["Against 15 barriers of small molecules on Ru, Rh, Ir and NiAl, derived from measurements (three are those of functionals that match molecular beams, one of them RPBE), the mean absolute error was 0.41 eV (46% of the mean size) in rev-vdW-DF2, 0.50 (55%) in r²SCAN+rVV10, 0.35 (39%) in optB88-vdW and 0.16 (18%) in RPBE. On average rev-vdW-DF2 put the 7 from the gas 0.56 eV (77%) too low, the 5 splittings on the surface 0.29 eV (31%) too low and the 3 recombinations 0.28 eV (22%) too high. In rev-vdW-DF2, 29 differences between them of over 0.2 eV (0.87 on average) were 58% off, and 86% had the right sign. So rev-vdW-DF2 missed our pass mark (0.2 eV and 25%, with differences under 50% off and 85% right in sign). RPBE met it. Trends between faces are barely tested. No measured case had a halogen, a precursor or a large ligand, or was on Mo or a silicide.", "In all 26 whole reactions that were checked against tabulated enthalpies (of metal halides, carbonyls and RuO₄), all four methods put the way from the gaseous precursor to the film too far uphill, by a mean 1.6 to 1.9 eV a molecule (47% to 57% of the mean size). Their spread doesn't show this error, and how it's shared among the steps is unknown.", "A random 162 steps were searched again on PET-MAD alone, about three times as hard and from another seed. In rev-vdW-DF2 its top was over 0.1 eV lower (about 14% of a typical barrier) in 24, and that much higher in 11. Only 10 of the lower ones were converged saddles that lead to the products, and those were at most 0.5 eV lower.", "As a test of the program alone, VASP made r²SCAN+rVV10 single points on the same structures for 1099 steps of smaller fragments without spin. Its barriers differed from our DFT code's by a mean 0.004 eV (0.6% of their mean size), and by at most 0.03."], "outcome": "The top is a saddle that was converged on DFT's forces, with a negative curvature along its mode. DFT relaxations from its two sides gave the structures before and after it. Those could stop at 0.05 eV/Å, so either may be a shelf and no true minimum.", "top_above_the_reactants_eV": {"rev-vdW-DF2": 0.67, "r²SCAN+rVV10": 0.54, "optB88-vdW": 0.73, "RPBE": 0.82, "range": "0.28 eV, 41% of their mean size (0.19 eV without RPBE)"}, "top_above_the_free_molecule_eV": {"rev-vdW-DF2": -1.56, "r²SCAN+rVV10": -1.88, "optB88-vdW": -1.58, "RPBE": -0.28, "range": "1.60 eV, 121% of their mean size (0.32 eV without RPBE)", "signs": "agree"}, "reaction_energy_eV": {"rev-vdW-DF2": 0.24, "r²SCAN+rVV10": 0.14, "optB88-vdW": 0.36, "RPBE": 0.38, "range": "0.24 eV, 86% of their mean size (0.22 eV without RPBE)", "signs": "agree"}, "rates": {"about": "By transition-state theory, at kT/h over the highest in free energy of the top and the two sides, with no tunnelling, diffusion or count of equivalent paths. Where two fragments meet, a constant is per site, and is to be multiplied by both coverages. The adsorbate's atoms vibrate harmonically on a rigid slab, with imaginary modes and those under 50 cm⁻¹ raised to that, which understates the entropy of what is loosely bound.", "°C": [200, 300, 400], "forward": {"rev-vdW-DF2_zero_point_change_to_the_top_eV": -0.05, "rev-vdW-DF2_prefactor_over_the_top_at_300_°C_per_s": "4.6e+12", "log10_rate_constant_per_s": {"rev-vdW-DF2": [6.0, 7.2, 8.0], "r²SCAN+rVV10": [7.4, 8.3, 9.0], "optB88-vdW": [5.3, 6.6, 7.6], "RPBE": [4.4, 5.8, 6.9], "range": [3.0, 2.5, 2.1], "range_without_RPBE": [2.1, 1.7, 1.4]}}, "backward": {"rev-vdW-DF2_zero_point_change_to_the_top_eV": 0.0, "rev-vdW-DF2_prefactor_over_the_top_at_300_°C_per_s": "2.1e+12", "log10_rate_constant_per_s": {"rev-vdW-DF2": [7.7, 8.5, 9.1], "r²SCAN+rVV10": [8.0, 8.8, 9.3], "optB88-vdW": [8.3, 9.0, 9.5], "RPBE": [7.5, 8.4, 9.0], "range": [0.8, 0.6, 0.5], "range_without_RPBE": [0.6, 0.5, 0.4]}}, "from_the_gas": {"about": "Of an ideal gas that is trapped at every collision, and then either leaves or takes this step, on 15 sites a nm².", "collisions_per_site_and_s_at_10_Pa": [7700.0, 7000.0, 6500.0], "log10_chance_per_collision": {"rev-vdW-DF2": [0.0, 0.0, 0.0], "r²SCAN+rVV10": [0.0, 0.0, 0.0], "optB88-vdW": [0.0, 0.0, 0.0], "RPBE": [-2.9, -3.3, -3.6], "range": [2.9, 3.3, 3.6], "range_without_RPBE": [0.0, 0.0, 0.0]}}}, "in_rev-vdW-DF2": {"apart": {"Al(N(CH3)2)F2*": "Al to 2 Al and 1 Co; N to 1 Al; F to 1 Al", "AlF2*": "Al to 2 Al and 2 Co; F to 1 Al", "N(CH3)2*": "N to 1 Al and 1 Co; H to 1 Co"}, "along_the_path": {"before": {"eV_against_the_top_on_the_structures_mesh": -0.68, "parting_Al1–N6_Å": 1.95, "bonded": "Al to 2 Al and 1 Co; N to 1 Al; F to 1 Al"}, "top": {"eV_against_the_top_on_the_structures_mesh": 0.0, "parting_Al1–N6_Å": 2.61, "bonded": "Al to 2 Al and 1 Co; N to 1 Al; F to 1 Al"}, "after": {"eV_against_the_top_on_the_structures_mesh": -0.62, "parting_Al1–N6_Å": 4.52, "bonded": "Al to 2 Al and 2 Co; H to 1 Co; N to 1 Al and 1 Co; F to 1 Al"}}, "at_the_top": {"bonds_to_the_slab_Å": {"Al1–Co(s)": [2.27], "Al1–Al(s)": [2.74, 2.81], "N6–Al(s)": [1.95], "F12–Al(s)": [2.02]}, "own_bonds_Å": {"C2–N6": 1.47, "N6–C7": 1.47, "Al1–F11": 1.67, "Al1–F12": 1.79}, "bader_charge_e": -0.36, "bader_charges_e": {"Al1": 2.15, "C2": 0.32, "N6": -1.34, "C7": 0.29, "F11": -0.88, "F12": -0.94}, "work_function_eV": {"clean": 5.0, "with_it": 4.92}, "d_band_centre_of_the_bonded_atoms_when_clean_eV": -0.72, "largest_move_of_a_slab_atom_Å": 0.12, "wavenumbers_cm-1": "202i 71 82 88 137 165 186 207 224 232 248 261 291 321 375 475 535 811 890 1012 1060 1103 1114 1190 1322 1388 1410 1428 1434 1449 2624 2896 2899 2950 2960 2969", "structure_Å": "Al1 0.00 0.00 1.97; C2 2.98 -1.19 2.41; H3 2.72 -2.04 1.72; H4 4.06 -1.24 2.63; H5 2.43 -1.40 3.34; N6 2.60 0.11 1.84; C7 2.90 1.18 2.81; H8 3.98 1.25 3.01; H9 2.54 2.15 2.42; H10 2.37 0.99 3.76; F11 -0.13 0.63 3.51; F12 0.20 -1.78 2.10; Al(s) 1.90 0.31 0.03; Al(s) 0.27 -2.08 0.10; Co(s) -0.54 0.30 -0.21"}}, "notes": ["No barrier was sought between the gas and its adsorbed state."], "run_times": ["a search for a fragment's poses with the learned potential PET-MAD (76 atoms): 451 s on 16 vCPUs (AMD EPYC).", "a search for a step's saddles with the learned potential PET-MAD (76 atoms): 1,562 s on 16 vCPUs (Intel Xeon).", "rev-vdW-DF2 search for a saddle and its ends in our DFT code, with the learned potential PET-MAD choosing the steps, 2 runs (76 atoms): 240 to 516 s each on 16 vCPUs (AMD EPYC).", "rev-vdW-DF2 relaxation of a slab in our DFT code (64 atoms): 17 s on 16 vCPUs (AMD EPYC).", "rev-vdW-DF2 single point on a slab in our DFT code, with a search for lower electronic states, 3 runs (64 to 76 atoms): 11 to 262 s each on 16 vCPUs (AMD EPYC).", "r²SCAN+rVV10 single point on a slab in our DFT code, with a search for lower electronic states, 2 runs (64 to 76 atoms): 62 to 92 s each on 16 vCPUs (AMD EPYC).", "optB88-vdW single point on a slab in our DFT code, with a search for lower electronic states, 2 runs (64 to 76 atoms): 23 to 63 s each on 16 vCPUs (AMD EPYC, Intel Xeon).", "RPBE single point on a slab in our DFT code, with a search for lower electronic states, 2 runs (64 to 76 atoms): 15 to 73 s each on 16 vCPUs (AMD EPYC, Intel Xeon).", "searches for saddles and their ends with a learned potential, and not DFT (76 atoms): 21 s on one shared H100.", "rev-vdW-DF2 force constants of an adsorbate by finite differences in our DFT code, 2 runs (76 atoms): 368 to 767 s each on 16 vCPUs (AMD EPYC, Intel Xeon)."]}